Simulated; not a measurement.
{"formula": "GeVF4", "space_group": "Pmn2_1", "property": "dielectric response", "method": {"name": "r²SCAN+U (U = 1 eV on V) finite displacements for the vibrations and the Born charges, by forces and Berry phases, and HSE06 perturbation theory for the electronic permittivity, at 0 K, in its magnetic order", "program": "dft", "known_error": "In our tests of this method on magnetic insulators in which HSE06 gave a value, most of them with a U, the electronic permittivity was typically 5% from the measured one (12 crystals, whose mean errors reached 10%), and the static one typically 7% (15, many measured at room temperature, whose mean errors reached 21%)."}, "notes": ["Perturbation theory here doesn't take r²SCAN with spin, so the electronic permittivity is HSE06's, on the same structure.", "The indices and the reflectance, at normal incidence, hold well below the gap and above the vibrations, and the polarisability is by Clausius and Mossotti's relation. A single permittivity is a mean over directions, and the single index and the reflectance follow from the mean electronic permittivity. The principal indices are listed lowest first, and the birefringence is their spread.", "Tensors have x along a and y in the plane of a and b, and a Born tensor is that of the atom at its site's listed position, with a row for each direction of the field. An element's sites are numbered in the structure's order.", "The listed frequencies are harmonic, at Γ and transverse, with each degenerate set given once, and a negative one is imaginary. Stability away from Γ wasn't calculated.", "The remaining notes are on the crystal's structure and ground state.", "In our tests on five chlorides and bromides, the gap in r²SCAN with a U was up to 1.5 eV too narrow. We have tested no fluoride, whose gap may be several eV too narrow.", "r²SCAN+U can choose the wrong magnetic order, or give one to a crystal that really has none."], "caution": "The crystal's structure or ground state is in some doubt; see the notes after the results.", "structure": {"cell": {"a": 5.488, "b": 5.584, "c": 5.404}, "sites": [["Ge", "2a", 0, 0.0767, 0], ["V", "2a", 0, 0.5339, 0.429], ["F", "2a", 0, 0.2733, 0.6849], ["F", "2a", 0, 0.8921, 0.3324], ["F", "4b", 0.222, 0.3295, 0.1632]], "relaxed_in": "r²SCAN+U (U = 1 eV on V)", "starting_structure": "a calculated one from the Alexandria database"}, "values": {"static_permittivity": null, "electronic_permittivity": 2.79, "ionic_permittivity": null, "refractive_index": 1.67, "principal_refractive_indices": [1.649, 1.669, 1.695], "birefringence": 0.046, "reflectance_below_the_gap": 0.063, "electronic_polarisability_Å3_per_formula_unit": 7.39, "static_permittivity_tensor": null, "electronic_permittivity_tensor": [[2.72, 0, 0], [0, 2.78, 0], [0, 0, 2.87]], "born_charges_e": [{"site": "Ge", "mean": 2.93, "tensor": [[2.24, 0, 0], [0, 2.84, -0.81], [0, -0.68, 3.72]]}, {"site": "V", "mean": 2.27, "tensor": [[2.0, 0, 0], [0, 2.58, 0.23], [0, -0.07, 2.23]]}, {"site": "F1", "mean": -1.39, "tensor": [[-0.68, 0, 0], [0, -1.48, 1.05], [0, 1.15, -2.02]]}, {"site": "F2", "mean": -1.38, "tensor": [[-0.99, 0, 0], [0, -1.4, 0.84], [0, 0.84, -1.74]]}, {"site": "F3", "mean": -1.22, "tensor": [[-1.28, -0.56, 0.01], [-0.33, -1.27, -0.33], [0.07, -0.43, -1.1]]}], "infrared_active_frequencies_cm-1": [68, 102, 111, 124, 132, 142, 144, 178, 187, 188, 191, 197, 224, 234, 255, 276, 301, 319, 334, 340, 367, 370, 413, 440, 496, 500], "permittivity_that_each_adds": null, "other_optical_frequencies_cm-1": [-54, 85, 110, 153, 246, 280, 325], "highest_polar_longitudinal_frequency_cm-1": 549}, "ground_state": {"method": "r²SCAN+U", "program": "dft", "energy_above_hull_meV_per_atom": 236, "magnetic_order": "ferromagnetic", "kind_of_order_is_decided_in_this_method": false}, "notes_on_the_results": {"notes": ["The static permittivity is too unsure to count as a result. A vibration at Γ is imaginary, at 54i cm⁻¹, so in r²SCAN+U the crystal would distort, unless zero-point motion or heat holds it. The ions' response holds only at a minimum. Moving the atoms along the vibration at 54i cm⁻¹ would lower the space group to P2_1. As calculated, the static permittivity would be 19.8 along a, 9.44 along b and 18.8 along c, with a mean of 16.0.", "The lowest optical vibration's kinetic energy is 94% F, and the highest one's 93% F.", "By site, the lowest vibration's kinetic energy is 47% F2 and 38% F1.", "For comparison, the crystal was relaxed again and calculated wholly in PBEsol, with a U of 2.4 eV on V. Its volume there is 0.1% larger. Its gap on the k-mesh is then 1.86 eV. That gives a mean electronic permittivity of 3.20 and no firm static one, with the lowest vibration at 83i cm⁻¹. That relaxation, and any run in PBEsol with phonons or Berry phases, count in this record's times, but not in its values.", "The remaining notes are on the crystal's structure and ground state.", "The magnetic order is undecided, since the lowest states are too close to rank with confidence.", "The gap depends on the order: in r²SCAN+U and on the same k-points, another state, with opposed spins and no net moment, has a gap that is 0.13 eV wider."]}, "run_times": {"this_property": ["r²SCAN+U finite-difference Γ-point phonons with their ground state (12 atoms, 96 k-points, spin-polarised): 3.4 min on 16 vCPUs (Intel Xeon).", "r²SCAN+U single point with Berry-phase polarisation (12 atoms, 6×6×6 k-mesh, spin-polarised): 45 s on 4 vCPUs (Intel Xeon).", "r²SCAN+U single point with Berry-phase polarisation, 22 runs (12 atoms, 6×6×6 k-mesh, spin-polarised): 10 to 34 s each on 16 vCPUs, summing to 7.8 min.", "HSE06 single point (12 atoms, 36 k-points, spin-polarised): 27 s on 16 vCPUs (AMD EPYC).", "HSE06 DFPT permittivity and Born charges with their ground state (12 atoms, 36 k-points, further k-points of its own for the field's response, spin-polarised): 6.9 min on 16 vCPUs (Intel Xeon).", "PBEsol+U single point, 2 runs (12 atoms, spin-polarised): 10 s (54 k-points) and 21 s (250 k-points) on 4 vCPUs (AMD EPYC).", "PBEsol+U relaxation (12 atoms, 54 k-points, spin-polarised, 8 steps): 22 s on 4 vCPUs (AMD EPYC).", "PBEsol+U single point with band energies (12 atoms, 250 k-points, bands at 95 k-points, spin-polarised): 17 s on 16 vCPUs (AMD EPYC).", "PBEsol+U single point with band energies (12 atoms, 250 k-points, bands at 22 k-points, spin-polarised): 33 s on 4 vCPUs (AMD EPYC).", "PBEsol+U DFPT Γ-point phonons, permittivity and Born charges with their ground state (12 atoms, 96 k-points, further k-points of its own for the field's response, spin-polarised): 1.7 min on 16 vCPUs (Intel Xeon).", "Together these used 5.6 vCPU-hours."]}}